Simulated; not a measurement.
{"formula": "GeF2", "space_group": "P2_12_12_1", "property": "point defect", "of": {"defect": "Ge vacancy"}, "method": {"name": "r²SCAN+rVV10 supercell at one k-point, searched from several starting structures in PBEsol, corrected for its size, and set against HSE06's band edges", "program": "VASP 6.6.1, with our DFT code for the band edges and the permittivity, and pydefect 0.10.1 for the correction", "known_error": "This sort of defect wasn't checked systematically, but donors' levels deeper than 0.1 eV were 0.4 eV from measured ones on average, and anion vacancies' 0.6 eV; formation energies were 0.5 eV off for Schottky and Frenkel pairs, nearly all in halides, and a like calculation of neutral oxygen vacancies was 0.8 eV off."}, "notes": ["Charges from +2 to −2 were calculated, in a supercell of 48 atoms whose images lie 9.5 Å apart. There, at one mean-value k-point, away from Γ, VASP relaxed 24 defect structures with PBEsol, and then, with r²SCAN+rVV10, the best at each charge that the defect held. A relaxation stops, often at its first step in the second functional, once it is predicted to gain under 4 meV more in the first or 8 meV in the second, and that gain is counted. One that runs out of steps may have up to 50 meV left. The size correction (after Kumagai and Oba) uses a static permittivity of 9 to 24 by axis.", "Only the nearest neighbours are listed, so longer bonds may be left out.", "The remaining notes are on the crystal's structure and ground state.", "The gap of a halide in r²SCAN+rVV10 is typically 25 to 35% too narrow, by our tests."], "caution": "Some of these results are doubtful; see the notes after them.", "structure": {"cell": {"a": 4.458, "b": 5.118, "c": 8.02}, "sites": [["Ge", "4a", 0.2479, 0.0052, 0.1271], ["F", "4a", 0.0399, 0.5886, 0.5275], ["F", "4a", 0.0691, 0.2337, 0.2841]], "relaxed_in": "r²SCAN+rVV10", "starting_structure": "a measured one from the Crystallography Open Database"}, "values": {"stable_charges": null, "transition_levels": null, "formation_energy_with_fermi_level_at_valence_band_top_eV": null, "formation_energy_with_fermi_level_in_mid_gap_eV": null}, "ground_state": {"method": "r²SCAN+rVV10", "program": "our DFT code", "energy_above_hull_meV_per_atom": 21, "magnetic_order": "none"}, "notes_on_the_results": {"notes": ["The band edges are HSE06's, by our DFT code, 5.2 eV apart. Aligned by the mean electrostatic potential, HSE06's valence-band top lies 0.35 eV below r²SCAN+rVV10's, and its conduction-band bottom 0.43 eV above r²SCAN+rVV10's, whose gap is 4.41 eV with the supercell's settings. Unless it is said below, a deep level stays put while those edges move, so its depth changes by that edge's shift.", "The defect's levels aren't settled, since at a charge of +2 and 0 the whole cell rearranged. Started from the same rearrangement, the perfect supercell gains nothing that matters in PBEsol, so the rearrangement is the defect's own, and reaches too far for this cell.", "The study goes on without counting those runs of the defect, so none of the numbers below is settled. That leaves no calculated state at a charge of +2, though one there may be stable. It may lie far lower, so any formation energy below may be far too high, and any charge beyond those that were calculated is a guess. As the Fermi level rises through the gap, the defect's charge goes from +1 to 0, then −1, then −2. (+1/0) lies 0.93 eV above the valence-band top and 4.26 eV below the conduction-band bottom. (0/−1) lies 1.68 eV above the valence-band top and 3.51 eV below the conduction-band bottom. (−1/−2) lies 1.76 eV above the valence-band top and 3.43 eV below the conduction-band bottom: its hole traps itself on a single Ge (one with 3 F neighbours). That comes from the closed shell's own orbital, counted from the band edge, which avoids the self-interaction that spreads such a carrier. This level moves with that edge, so HSE06's shift is no part of its depth.", "At a charge of −2, its 3 nearest F (at first 1.83 to 2.11 Å away) move about 0.3 Å outwards. At a charge of 0, one F atom nearby moves 2.1 Å away from the site, and then has 1 Ge at 1.73 Å. At a charge of +1, with one unpaired electron and 49% of the atoms' spin on one Ge, one F atom nearby moves 2.5 Å away from the site, and then has 1 Ge at 1.72 Å. At a charge of −1 the defect has the trapped hole. 50% of its orbital is on one Ge, with 29% in all on three F nearby. The Ge's 3 bonds to F, of 1.89 to 2.16 Å, shorten by between 0.05 and 0.17 Å. A bond forms between one F and one Ge, which close from 2.74 to 2.07 Å.", "Formation energy, not settled: 0.09 eV with the Fermi level in mid-gap (0.90 eV at the valence-band top and −5.10 eV at the conduction-band bottom), under the conditions of growth that favour the defect most, with a chemical potential, counted from the element at 0 K, of 0.00 eV for Ge, in equilibrium with elemental Ge. Where the energy is below zero, the defect would form until it had moved the Fermi level. These energies put the crystal 21 meV per atom above its competing phases of other formulas, which is within the functional's error, so it is taken as level with them, which narrows the chemical potentials' range or fixes them.", "At a charge of −1 the defect can capture an electron from the conduction-band bottom, which frees 3.43 eV. Its luminescence isn't settled, since its levels aren't, so these numbers are only for information. The atoms then move, by 5.1 amu^½ Å in mass-weighted distance, and give 1.99 eV to phonons, so the emission peaks at 1.43 eV. Of that relaxation, 0.50 eV is the correction for the cell's size, mostly for the ions' polarisation beyond it. The motion and its forces are only those within the cell. By the forces that set off that motion, the phonons' mean energy is 50 meV, and so the Huang–Rhys factor is 40. That makes the band 0.74 eV wide at half its height in the cold, and 0.86 eV at 300 K. The two states' parabolas cross 0.26 eV up, which is the classical barrier to capture without light. Any error in HSE06's gap passes into these energies.", "At a charge of +2 and 0 at least one starting structure didn't settle, or rearranged the whole cell, and is left out. At a charge of 0 or above, the vacancy's holes can bond the anions around it in many ways. So further starting structures brought those anions together, or moved one towards the empty site. The most promising new structures, if any, were also relaxed in r²SCAN+rVV10, and count where it finds them clearly lower. A still lower one isn't ruled out.", "These further numbers aren't settled. States at a charge of +2 and 0 aren't counted, since the whole cell rearranged. If they are counted, then by r²SCAN+rVV10's own states, at +2, +1, 0, −1 and −2, without the trapped one, (+2/0) lies 1.78 eV above the valence-band top, and (0/−2) lies 1.80 eV above the valence-band top.", "The remaining notes are on the crystal's structure and ground state.", "Its volume ends 9% smaller than in the measured structure from which it began. The calculation leaves out thermal and zero-point expansion."]}, "run_times": {"this_property": ["Our DFT code, r²SCAN single point, 2 runs (12 atoms): 8 s (48 k-points) and 17 s (224 k-points) on 4 vCPUs (AMD EPYC).", "Our DFT code, r²SCAN single point with band energies, 3 runs (12 atoms): from 12 s (48 k-points, bands at 34 k-points) to 19 s (48 k-points, bands at 88 k-points) on 4 vCPUs (AMD EPYC), summing to 44 s.", "Our DFT code, HSE06 single point with band energies (12 atoms, 32 k-points, bands at 3 k-points): 39 s on 16 vCPUs (AMD EPYC).", "Our DFT code, r²SCAN DFPT Γ-point phonons, permittivity and Born charges with their ground state (12 atoms, 48 k-points, further k-points of its own for the field's response): 30 s on 16 vCPUs (AMD EPYC).", "pydefect, finite-size charge corrections, 27 runs: 1 to 3 s each on 4 vCPUs, summing to 58 s.", "Its runs, timed or not, include those on the perfect crystal, and any on an element, but not those behind its hull of competing phases."]}}